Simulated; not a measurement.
{"formula": "Cs5Rb3Cl8", "space_group": "R-3m", "property": "Bader charges", "method": {"name": "r²SCAN+rVV10, with Bader's analysis of the density", "program": "our DFT code", "known_error": "In our tests on over 100 crystals, our DFT code's and VASP's mean charges of an element differed by 0.01 e in the median, and by about 0.3 e at most, in perchlorates, where our DFT code's match a calculation with all the electrons."}, "notes": ["A Bader charge is not an oxidation state: in a salt it's usually smaller, and in an alloy it also counts how the atoms share the space.", "Our own script averages the atoms' charges, and gives any maximum of the density on a bond between two like atoms of a non-metal or metalloid to those atoms.", "The remaining notes are on the crystal's structure and ground state.", "The gap of a halide in r²SCAN+rVV10 is typically 25 to 35% too narrow, by our tests."], "structure": {"cell": {"a": 9.579, "c": 23.584}, "sites": [["Cs", "3a", 0, 0, 0], ["Cs", "3b", 0, 0, 0.5], ["Cs", "9d", 0.5, 0, 0.5], ["Rb", "9e", 0.5, 0, 0], ["Cl", "6c", 0, 0, 0.2553], ["Cl", "18h", 0.1629, 0.8371, 0.5871]], "relaxed_in": "r²SCAN+rVV10", "starting_structure": "a calculated one from the Alexandria database"}, "values": {"mean_charges_e": {"Cs": 0.85, "Rb": 0.86, "Cl": -0.85}, "mean_basin_volumes_Å3": {"Cs": 39.5, "Rb": 29.6, "Cl": 39.8}}, "ground_state": {"method": "r²SCAN+rVV10", "program": "our DFT code", "energy_above_hull_meV_per_atom": 31, "magnetic_order": "none"}, "notes_on_the_results": {"notes": ["The basins leave out 3% of the cell, where the density is under 0.001 electrons per bohr³."]}, "run_times": {"this_property": ["Our DFT code, r²SCAN+rVV10 single point with Bader charges (16 atoms, 4×4×4 k-mesh): 47 s on 4 vCPUs (Intel Xeon)."]}}